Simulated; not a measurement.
{"formula": "Mg2Pt3Sn2", "space_group": "R3m", "property": "Bader charges", "method": {"name": "r²SCAN, with Bader's analysis of the density", "program": "our DFT code", "known_error": "In our tests on over 100 crystals, our DFT code's and VASP's mean charges of an element differed by 0.01 e in the median, and by about 0.3 e at most, in perchlorates, where our DFT code's match a calculation with all the electrons."}, "notes": ["Sites are numbered by element in the order of the structure's list, and are given only where an element's atoms differ by 0.05 e or more.", "A Bader charge is not an oxidation state: in a salt it's usually smaller, and in an alloy it also counts how the atoms share the space.", "Our own script averages the atoms' charges, and gives any maximum of the density on a bond between two like atoms of a non-metal or metalloid to those atoms.", "Electrons between the atoms, as in an electride, count as an atom's unless the density has a maximum there.", "The values leave out spin–orbit coupling."], "values": {"mean_charges_e": {"Mg": 1.63, "Pt": -1.5, "Sn": 0.61}, "charges_of_unlike_sites_e": {"Pt1": -1.73, "Pt2": -1.58, "Pt3": -1.18, "Sn1": 0.72, "Sn2": 0.5}, "mean_basin_volumes_Å3": {"Mg": 5.7, "Pt": 25.8, "Sn": 20.2}}, "structure": {"cell": {"a": 4.511, "c": 22.011}, "sites": [["Mg", "3a", 0, 0, 0], ["Mg", "3a", 0, 0, 0.4924], ["Pt", "3a", 0, 0, 0.1224], ["Pt", "3a", 0, 0, 0.6214], ["Pt", "3a", 0, 0, 0.8707], ["Sn", "3a", 0, 0, 0.2496], ["Sn", "3a", 0, 0, 0.7438]], "relaxed_in": "r²SCAN", "starting_structure": "a calculated one from the Open Quantum Materials Database"}, "ground_state": {"method": "r²SCAN", "program": "our DFT code", "energy_above_hull_meV_per_atom": 42, "magnetic_order": "none"}, "run_times": {"this_property": ["Our DFT code, r²SCAN single point with Bader charges (7 atoms, 864 k-points): 23 s on 4 vCPUs (AMD EPYC)."]}}